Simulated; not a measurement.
{"formula": "Cs3Rb2H5", "space_group": "C2/m", "property": "effective masses", "method": {"name": "r²SCAN+rVV10 without spin–orbit coupling or phonons, as the bare bands' conductivity masses, averaged over each edge's carriers at 300 K", "program": "The DFT code and BoltzTraP2 26.3.1", "known_error": "In our tests against HSE06 with spin–orbit coupling, r²SCAN's mean masses were 8% off for the electrons of 12 semiconductors and 13% off for the holes of nine, which were mostly too light."}, "notes": ["A carrier's mass is the harmonic mean over directions.", "The distance to the next band is the least at one k-point, among the states within 0.1 eV of the edge.", "Coordinates of k are in the reciprocal axes of the conventional cell.", "The remaining notes are on the crystal's structure and ground state.", "The gap in r²SCAN+rVV10 is typically 20 to 30% too narrow, by our tests."], "values": {"electron_mass_mₑ": 0.67, "electron_masses_by_direction_mₑ": {"along b": 0.43, "at 3° from the normal to the bc plane": 0.75, "at 3° from c": 1.2}, "electron_density_of_states_mass_mₑ": 0.72, "effective_density_of_conduction_states_at_300_K_per_cm3": 1.5e+19, "conduction_bottom_at": "zone-boundary point k = (1, 0, −0.5)", "distance_to_the_next_conduction_band_eV": 0.35, "hole_mass_mₑ": 2.0, "hole_masses_by_direction_mₑ": {"at 9° from a": 0.95, "at 9° from the normal to the ab plane": 2.6, "along b": 11}, "hole_density_of_states_mass_mₑ": 2.8, "effective_density_of_valence_states_at_300_K_per_cm3": 1.1e+20, "valence_top_at": "zone-boundary point k = (0, 0, 0.5)", "distance_to_the_next_valence_band_eV": 0.16}, "structure": {"cell": {"a": 15.549, "b": 4.145, "c": 11.155, "beta": 125.51}, "sites": [["Cs", "2a", 0, 0, 0], ["Cs", "4i", 0.3868, 0, 0.6247], ["Rb", "4i", 0.1803, 0, 0.7818], ["H", "2d", 0, 0.5, 0.5], ["H", "4i", 0.2132, 0, 0.2978], ["H", "4i", 0.3927, 0, 0.0891]], "relaxed_in": "r²SCAN+rVV10", "starting_structure": "a calculated one from the Alexandria database"}, "ground_state": {"method": "r²SCAN+rVV10", "program": "dft", "energy_above_hull_meV_per_atom": 66, "magnetic_order": "none"}, "run_times": {"this_property": ["r²SCAN+rVV10 single point with band energies, 5 runs (10 atoms, 36 k-points): from 8 s (bands at 58 k-points) to 19 s (bands at 320 k-points) on 16 vCPUs (Intel Xeon), summing to 65 s.", "BoltzTraP2, band interpolation and Boltzmann transport (10 atoms, 5 bands, 562 irreducible k-points): 5 s on 4 vCPUs (AMD EPYC).", "Together these used 18 vCPU-minutes."]}}